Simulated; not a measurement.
{"formula": "Rb2Ga2Se3", "space_group": "C2/m", "property": "band gap", "method": {"name": "HSE06, without phonons or spin–orbit coupling, but for the values that name the coupling", "program": "dft", "known_error": "In our tests on 150 semiconductors to which it gave 1 to 4 eV, HSE06 missed the measured gap by 0.3 eV on average, and was up to about 1 eV too narrow in ionic ones."}, "notes": ["Coordinates of k are in the reciprocal axes of the conventional cell."], "values": {"band_gap_eV": 2.01, "gap_type": "direct", "valence_top_at": "zone-boundary point k = (0, 0, 0.5)", "conduction_bottom_at": "zone-boundary point k = (0, 0, 0.5)", "least_direct_gap_eV": 2.01, "band_gap_with_spin_orbit_eV": 1.99}, "structure": {"cell": {"a": 7.174, "b": 12.398, "c": 9.566, "beta": 104.29}, "sites": [["Rb", "2a", 0, 0, 0], ["Rb", "2d", 0, 0.5, 0.5], ["Rb", "4g", 0, 0.3497, 0], ["Ga", "8j", 0.0428, 0.1689, 0.6315], ["Se", "4i", 0.2104, 0, 0.7314], ["Se", "8j", 0.2347, 0.1837, 0.2573]], "relaxed_in": "r²SCAN+rVV10", "starting_structure": "a calculated one, made by putting other elements into a structure from the Materials Project or the Crystallography Open Database and relaxing it with the learned potential PET-OMat"}, "ground_state": {"method": "r²SCAN+rVV10", "program": "dft", "energy_above_hull_meV_per_atom": 11, "band_gap_eV": 1.59, "magnetic_order": "none"}, "notes_on_the_results": {"notes": ["The gap with spin–orbit coupling is HSE06's, less the 0.02 eV that the coupling takes from the gap in r²SCAN on this structure."]}, "run_times": {"this_property": ["HSE06 single point with band energies (14 atoms, 24 k-points, bands at 2 k-points): 16 s on 16 vCPUs (AMD EPYC).", "r²SCAN single point, 2 runs (14 atoms): 14 s (24 k-points) and 40 s (96 k-points) on 4 vCPUs (Intel Xeon).", "r²SCAN single point with band energies (14 atoms, 24 k-points, bands at 49 k-points): 21 s on 16 vCPUs (Intel Xeon).", "r²SCAN single point with band energies (14 atoms, 24 k-points, bands at 5 k-points): 18 s on 4 vCPUs (Intel Xeon).", "r²SCAN+SOC single point with band energies (14 atoms, 24 k-points, with a search for the band edges over many further k-points): 21 s on 16 vCPUs (AMD EPYC).", "Together these used 20 vCPU-minutes.", "Of these, the runs added for a study of the band edges with spin–orbit coupling (methods run: r²SCAN, r²SCAN+SOC) used 16 vCPU-minutes.", "A calculation may also rest on runs that weren't added for it."]}}